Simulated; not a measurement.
{"material": "R-3c GaF₃(10-14) on Amm2 BaTiO₃(010)", "family": "junctions of semiconductors and insulators", "design": {"substrate": "BaTiO3 Amm2", "film": "GaF3", "fit": 1}, "method": "One abrupt interface between two stoichiometric slabs in vacuum, at 0 K, with the film strained to the substrate. Indices are on the axes of each space group's standard setting. Each crystal was relaxed beforehand in r²SCAN+rVV10 in VASP. The learned potential PET-MAD ranked its faces and endings, and with D3 chose the arrangement, and but for magnetic metals and some other magnets set the film's thinning and inner displacements and each slab's far face, which DFT holds as they are. r²SCAN+rVV10 in our DFT code (PAW, 480 eV, dipole correction) relaxed up to 6 Å on each side of the interface, and the same atoms of each slab alone, for up to three pairs of endings. The values are those of the pair with the highest work of separation less the cost of its two cuts, which is the potential's less what the bare slabs gain in DFT. Band edges are those of the unstrained bulk crystals in HSE06, plus any spin–orbit shift from r²SCAN in VASP, lined up by the atoms' potentials in each slab's middle, and followed to the interface along any field there.", "check_against_measurements": {"summary": "The valence offsets were compared with published measurements on 103 pairs, whatever face was measured, and the conduction offsets on 40, many of them derived from measured gaps. They were 0.91 and 0.93 eV off (root mean square). Half of the valence offsets were within 0.38 eV, but 19 missed by over 1 eV, and the worst by 3.9 eV. Sorted afterwards, those with a face that is said to be made neutral by a partly filled plane, or with a warning of a field, did no better than predicting no change, and those with a gap of over 6 eV were about 1.2 eV off. The work and the dipole are unchecked. About a fifth of the library was added after this comparison: most of its magnets, ordered alloys and semimetals, every crystal of over 24 atoms, and those with Pr, Nd or a noble gas.", "properties": {"valence offset": {"bar": "missed, with a mean error in a change of 0.92 eV, against a bar of 0.35 and 1.76 for predicting no change", "least_change_taken_as_resolved": "0.95 eV"}, "conduction offset": {"bar": "missed, with a mean error in a change of 0.70 eV, against a bar of 0.35 and 1.42 for predicting no change", "least_change_taken_as_resolved": "0.95 eV"}}}, "known_limit": "Our DFT code often warns that a k-mesh, which is shifted off Γ, lacks the crystal's symmetry. For 107 bulk crystals with that warning, the HSE06 gaps were within 0.1 eV of VASP's. Its effect on the slabs is untested.", "warnings": ["Nothing tests how far the two crystals would react in time, or whether this interface could be grown. Other faces, endings or oxygen contents can give very different values."], "caution": "Some of these results are doubtful; see the notes after them.", "substrate": {"formula": "BaTiO3", "space_group": "Amm2", "lattice_lengths_A": [3.972, 5.668, 5.683], "face": "(010)", "cells_in_the_ending": 1, "outer_planes_before_relaxing": "O, BaTiO at 1.4 Å, O₂ at 2.8 Å (the cut goes through a plane of O₂, and leaves it partly filled, with O)", "on_the_relaxed_bare_face": "each element's outermost atom lies at a depth of 0.0 Å for O, 1.1 Å for Ba and 1.2 Å for Ti", "hse06_gap_eV": 3.52, "r2scan_rvv10_gap_without_spin_orbit_coupling_eV": 2.44, "spin_orbit_coupling_included": true, "bare_ionisation_energy_eV": 6.99, "bare_electron_affinity_eV": 3.47}, "film": {"formula": "GaF3", "space_group": "R-3c", "lattice_lengths_A": [4.829, 4.829, 13.186], "face": "(10-14)", "cells_in_the_ending": 1, "outer_planes_before_relaxing": "F₂, Ga₂F₂ at 0.9 Å, F₂ at 1.9 Å, F₂ at 2.6 Å", "on_the_relaxed_bare_face": "each element's outermost atom lies at a depth of 0.0 Å for F and 1.5 Å for Ga", "note": "The lattice lengths are the unstrained crystal's, and the bare levels the strained film's.", "hse06_gap_eV": 7.76, "r2scan_rvv10_gap_without_spin_orbit_coupling_eV": 6.19, "spin_orbit_coupling_included": true, "bare_ionisation_energy_eV": 13.61, "bare_electron_affinity_eV": 5.85}, "fit": "2 cells of GaF₃(10-14) on 3 of BaTiO₃(010), with [20-2-1] along [10-1], in 67.7 Å² and 217 atoms; the film is strained by +1.2% and −2.4% in the plane and +0.1% along its normal", "values": {"valence_offset_eV": -3.62, "conduction_offset_eV": 0.62, "work_of_separation_J_per_m2": 1.98, "shortest_distance_across_A": 1.8, "interface_dipole_eV": 3.0, "alignment": "straddling (type I), with the lower conduction edge in BaTiO₃ and the higher valence edge in BaTiO₃"}, "standard_errors": {}, "definitions": {"valence_offset_eV": "The film's valence edge less the substrate's.", "conduction_offset_eV": "The film's conduction edge less the substrate's.", "work_of_separation_J_per_m2": "The energy to part the interface into two relaxed slabs, with the film still strained.", "shortest_distance_across_A": "The shortest distance between an atom of the substrate and one of the film.", "interface_dipole_eV": "How far joining raises the film's levels against the substrate's, from where a common vacuum level puts them."}, "search": ["the learned potential PET-MAD, with D3's dispersion, relaxed 32 placings, and has a work of separation of 1.96 J/m² for this one", "BaTiO₃ ends, before relaxing and in one cell of its face, in O, BaTiO at 1.4 Å, O₂ at 2.8 Å (the cut goes through a plane of O₂, and leaves it partly filled, with O)", "GaF₃ ends, before relaxing and in one cell of its face, in F₂, Ga₂F₂ at 0.9 Å, F₂ at 1.9 Å, F₂ at 2.6 Å"], "other_endings": [], "bonding": "shortest distance across 1.80 Å (Ga–O, the film's atom first); contacts within 1.17 times their covalent radii and 0.7 Å of both atoms' shortest: Ga–O 4.4 per nm² at 1.80–1.87 Å, F–Ti 3.0 per nm² at 1.95–2.24 Å, F–Ba 8.9 per nm² at 2.49–3.01 Å", "structure": {"cell_A": [[3.972, 5.683, 0.0], [-7.943, 5.683, 0.0], [0.0, 0.0, 51.2]], "symbols": "O Ba Ti O O O Ba Ti O O O Ba Ti O O O Ba Ti O O O Ba Ti O O O Ba Ti O O O Ba Ti O O O Ba Ti O O O Ba Ti O O O Ba Ti O O O Ba Ti O O O Ba Ti O O O Ba Ti O O O Ba Ti O O O Ba Ti O O O Ba Ti O O O Ba Ti O O O Ba Ti O O O Ba Ti O O O Ba Ti O O O Ba Ti O O F F Ga Ga F F F F F F Ga Ga F F F F F F Ga Ga F F F F F F Ga Ga F F F F F F Ga Ga F F F F F F Ga Ga F F F F F F Ga Ga F F F F F F Ga Ga F F F F F F Ga Ga F F F F F F Ga Ga F F F F F F Ga Ga F F F F F F Ga Ga F F F F F F Ga Ga F F F F F F Ga Ga F F F F", "substrate_atoms": 105, "positions_from_the_learned_potential_A": [[-1.99, 7.1, 6.53], [-3.97, 5.69, 7.59], [-1.98, 8.31, 7.78], [-3.98, 8.7, 7.69], [-1.99, 7.2, 9.2], [-5.96, 4.43, 9.08], [-3.97, 8.54, 10.58], [-5.95, 5.6, 10.52], [-3.97, 5.75, 10.53], [-5.96, 4.35, 11.94], [-1.99, 7.2, 11.99], [-3.97, 5.69, 13.38], [-1.99, 8.47, 13.38], [-3.97, 8.6, 13.38], [-1.99, 7.2, 14.77], [-5.96, 4.35, 14.82], [-3.97, 8.53, 16.21], [-5.96, 5.62, 16.21], [-3.97, 5.76, 16.21], [-5.96, 4.35, 17.61], [-1.99, 7.2, 17.65], [-3.97, 5.69, 19.05], [-1.99, 8.47, 19.05], [-3.97, 8.6, 19.05], [-1.99, 7.22, 20.43], [-5.94, 4.36, 20.47], [-4.01, 8.52, 21.83], [-6.06, 5.63, 21.86], [-3.91, 5.73, 21.88], [-5.9, 4.3, 23.24], [-2.0, 7.13, 23.39], [-3.99, 5.52, 24.85], [-2.22, 8.63, 24.61], [-4.01, 8.84, 24.47], [-1.88, 9.72, 26.02], [-5.96, 7.1, 6.53], [0.0, 0.01, 7.59], [-5.95, 8.31, 7.78], [-0.0, 3.01, 7.69], [-5.96, 7.2, 9.2], [1.98, 4.43, 9.08], [0.0, 2.85, 10.58], [1.99, 5.6, 10.52], [-0.0, 0.06, 10.53], [1.99, 4.35, 11.94], [-5.96, 7.2, 11.99], [0.0, 0.01, 13.38], [-5.96, 8.47, 13.38], [0.0, 2.92, 13.38], [-5.96, 7.2, 14.77], [1.99, 4.35, 14.82], [0.0, 2.85, 16.21], [1.99, 5.62, 16.21], [0.0, 0.08, 16.21], [1.99, 4.35, 17.61], [-5.96, 7.2, 17.65], [0.0, 0.01, 19.05], [-5.96, 8.47, 19.05], [0.0, 2.92, 19.05], [-5.95, 7.18, 20.43], [2.0, 4.33, 20.51], [-0.03, 2.85, 21.85], [1.86, 5.61, 21.96], [-7.87, 5.73, 21.89], [1.93, 4.4, 23.36], [-5.9, 7.12, 23.31], [0.02, 0.06, 24.9], [-6.02, 8.42, 24.62], [0.05, 2.79, 24.59], [-5.47, 7.49, 26.05], [1.98, 7.1, 6.53], [0.0, 5.69, 7.59], [-1.98, 2.63, 7.78], [-3.98, 3.01, 7.69], [-1.99, 1.51, 9.2], [-1.99, 4.43, 9.08], [-3.97, 2.85, 10.58], [-1.98, 5.6, 10.52], [-0.0, 5.75, 10.53], [-1.99, 4.35, 11.94], [-1.99, 1.51, 11.99], [0.0, 5.69, 13.38], [-1.99, 2.78, 13.38], [-3.97, 2.92, 13.38], [-1.99, 1.51, 14.77], [-1.99, 4.35, 14.82], [-3.97, 2.85, 16.21], [-1.99, 5.62, 16.21], [-0.0, 5.76, 16.21], [-1.99, 4.35, 17.61], [-1.99, 1.51, 17.65], [0.0, 5.69, 19.05], [-1.99, 2.78, 19.05], [-3.97, 2.92, 19.05], [-1.97, 1.52, 20.41], [-1.97, 4.36, 20.49], [-0.03, 8.53, 21.87], [-2.09, 5.61, 21.93], [0.05, 5.78, 21.88], [-1.92, 4.34, 23.3], [-1.92, 1.46, 23.26], [-0.09, 5.84, 24.79], [-2.0, 2.73, 24.63], [-3.8, 2.88, 24.61], [-2.0, 1.44, 26.0], [1.33, 5.22, 44.67], [-6.07, 6.21, 44.67], [-1.19, 3.24, 43.2], [0.88, 6.02, 43.2], [-1.53, 1.38, 43.09], [-4.72, 7.9, 43.11], [-4.05, 10.25, 42.36], [0.43, 2.8, 42.36], [-6.11, 6.33, 41.6], [1.41, 5.19, 41.6], [3.01, 4.85, 40.67], [0.98, 2.04, 40.68], [-5.38, 8.72, 40.64], [-0.57, 1.0, 40.65], [0.07, 3.39, 39.73], [-3.36, 10.12, 39.74], [2.06, 5.13, 39.04], [-6.39, 6.91, 39.05], [-0.84, 3.65, 38.09], [1.14, 6.49, 38.09], [-1.27, 1.83, 38.09], [-4.38, 8.31, 38.09], [-3.74, 10.7, 37.13], [0.73, 3.24, 37.13], [-5.74, 6.77, 36.45], [1.7, 5.7, 36.46], [3.28, 5.29, 35.5], [1.29, 2.44, 35.5], [-5.1, 9.15, 35.5], [-0.26, 1.42, 35.5], [0.38, 3.81, 34.54], [-3.09, 10.55, 34.54], [2.35, 5.56, 33.86], [-6.09, 7.33, 33.86], [-0.54, 4.08, 32.9], [1.44, 6.92, 32.9], [-0.98, 2.26, 32.9], [-4.08, 8.74, 32.91], [-7.42, 5.47, 32.02], [1.01, 3.62, 31.91], [-5.42, 7.15, 31.25], [2.02, 6.1, 31.28], [3.62, 5.65, 30.39], [1.6, 2.82, 30.34], [-4.78, 9.52, 30.35], [0.03, 1.8, 30.32], [0.69, 4.19, 29.38], [-6.65, 5.21, 29.55], [2.56, 5.8, 28.77], [-5.81, 7.71, 28.69], [-0.27, 4.35, 27.8], [1.8, 7.15, 27.79], [-0.6, 2.51, 27.9], [-3.9, 9.22, 27.68], [-7.3, 5.97, 27.28], [1.14, 4.26, 26.56], [-2.64, 8.06, 44.67], [-2.1, 3.37, 44.67], [-5.16, 6.08, 43.2], [-3.09, 8.86, 43.2], [-5.5, 4.22, 43.09], [-0.75, 5.06, 43.11], [-0.08, 7.41, 42.36], [-3.54, 5.65, 42.36], [-2.14, 3.49, 41.6], [-2.56, 8.04, 41.6], [-0.97, 7.69, 40.67], [-2.99, 4.88, 40.68], [-1.41, 5.87, 40.64], [-4.54, 3.84, 40.65], [-3.9, 6.23, 39.73], [0.61, 7.27, 39.74], [-1.92, 7.97, 39.04], [-2.42, 4.07, 39.05], [-4.81, 6.49, 38.09], [-2.83, 9.34, 38.09], [-5.25, 4.68, 38.09], [-0.41, 5.47, 38.09], [0.23, 7.86, 37.13], [-3.24, 6.08, 37.13], [-1.77, 3.92, 36.45], [-2.27, 8.54, 36.46], [-0.69, 8.13, 35.5], [-2.68, 5.29, 35.5], [-1.13, 6.31, 35.5], [-4.23, 4.26, 35.5], [-3.59, 6.65, 34.54], [0.88, 7.71, 34.54], [-1.62, 8.4, 33.86], [-2.12, 4.49, 33.86], [-4.52, 6.92, 32.9], [-2.53, 9.76, 32.9], [-4.95, 5.1, 32.9], [-0.11, 5.89, 32.91], [-3.41, 2.59, 31.88], [-2.97, 6.53, 31.85], [-1.48, 4.41, 31.26], [-2.0, 8.97, 31.27], [-0.42, 8.57, 30.28], [-2.4, 5.76, 30.26], [-0.8, 6.73, 30.24], [-3.95, 4.7, 30.25], [-3.24, 7.08, 29.14], [-2.88, 2.48, 29.12], [-1.34, 8.82, 28.65], [-1.85, 4.85, 28.65], [-4.31, 7.43, 27.56], [-6.22, 4.58, 27.8], [-4.52, 5.54, 27.65], [0.05, 6.24, 27.62], [-1.64, 4.27, 26.14], [-2.69, 7.26, 26.25]], "relaxed_positions_A": [[-1.99, 7.1, 6.53], [-3.97, 5.69, 7.59], [-1.98, 8.31, 7.78], [-3.98, 8.7, 7.69], [-1.99, 7.2, 9.2], [-5.96, 4.43, 9.08], [-3.97, 8.54, 10.58], [-5.95, 5.6, 10.52], [-3.97, 5.75, 10.53], [-5.96, 4.35, 11.94], [-1.99, 7.2, 11.99], [-3.97, 5.69, 13.38], [-1.99, 8.47, 13.38], [-3.97, 8.6, 13.38], [-1.99, 7.2, 14.77], [-5.96, 4.35, 14.82], [-3.97, 8.53, 16.21], [-5.96, 5.62, 16.21], [-3.97, 5.76, 16.21], [-5.96, 4.35, 17.61], [-1.99, 7.2, 17.65], [-3.97, 5.69, 19.05], [-1.99, 8.47, 19.05], [-3.97, 8.6, 19.05], [-1.98, 7.2, 20.42], [-5.95, 4.36, 20.48], [-3.97, 8.53, 21.85], [-6.01, 5.62, 21.87], [-3.94, 5.76, 21.88], [-5.89, 4.35, 23.25], [-1.95, 7.15, 23.23], [-3.97, 5.66, 24.88], [-2.11, 8.65, 24.67], [-3.91, 8.71, 24.5], [-1.99, 9.89, 26.0], [-5.96, 7.1, 6.53], [0.0, 0.01, 7.59], [-5.95, 8.31, 7.78], [-0.0, 3.01, 7.69], [-5.96, 7.2, 9.2], [1.98, 4.43, 9.08], [0.0, 2.85, 10.58], [1.99, 5.6, 10.52], [-0.0, 0.06, 10.53], [1.99, 4.35, 11.94], [-5.96, 7.2, 11.99], [0.0, 0.01, 13.38], [-5.96, 8.47, 13.38], [0.0, 2.92, 13.38], [-5.96, 7.2, 14.77], [1.99, 4.35, 14.82], [0.0, 2.85, 16.21], [1.99, 5.62, 16.21], [0.0, 0.08, 16.21], [1.99, 4.35, 17.61], [-5.96, 7.2, 17.65], [0.0, 0.01, 19.05], [-5.96, 8.47, 19.05], [0.0, 2.92, 19.05], [-5.95, 7.2, 20.44], [2.01, 4.34, 20.53], [-0.03, 2.88, 21.85], [1.93, 5.64, 21.89], [-7.89, 5.76, 21.9], [2.0, 4.4, 23.39], [-5.91, 7.15, 23.34], [-0.02, 0.08, 24.84], [-6.02, 8.46, 24.59], [0.07, 2.87, 24.61], [-5.54, 7.51, 26.1], [1.98, 7.1, 6.53], [0.0, 5.69, 7.59], [-1.98, 2.63, 7.78], [-3.98, 3.01, 7.69], [-1.99, 1.51, 9.2], [-1.99, 4.43, 9.08], [-3.97, 2.85, 10.58], [-1.98, 5.6, 10.52], [-0.0, 5.75, 10.53], [-1.99, 4.35, 11.94], [-1.99, 1.51, 11.99], [0.0, 5.69, 13.38], [-1.99, 2.78, 13.38], [-3.97, 2.92, 13.38], [-1.99, 1.51, 14.77], [-1.99, 4.35, 14.82], [-3.97, 2.85, 16.21], [-1.99, 5.62, 16.21], [0.0, 5.76, 16.21], [-1.99, 4.35, 17.61], [-1.99, 1.51, 17.65], [0.0, 5.69, 19.05], [-1.99, 2.78, 19.05], [-3.97, 2.92, 19.05], [-1.97, 1.49, 20.44], [-1.97, 4.35, 20.5], [-0.0, 8.55, 21.85], [-2.06, 5.69, 21.95], [0.07, 5.75, 21.89], [-1.95, 4.38, 23.33], [-1.96, 1.52, 23.3], [-0.04, 5.81, 24.74], [-2.03, 2.8, 24.62], [-3.87, 2.96, 24.62], [-2.06, 1.51, 26.02], [1.07, 5.31, 44.71], [-6.33, 6.3, 44.71], [-1.45, 3.33, 43.24], [0.62, 6.11, 43.24], [-1.79, 1.47, 43.13], [-4.98, 8.0, 43.15], [-4.31, 10.35, 42.4], [0.18, 2.9, 42.4], [-6.37, 6.42, 41.64], [1.15, 5.29, 41.64], [2.75, 4.94, 40.71], [0.72, 2.13, 40.72], [-5.64, 8.81, 40.69], [-0.83, 1.09, 40.69], [-0.19, 3.48, 39.78], [-3.62, 10.21, 39.78], [1.8, 5.22, 39.09], [-6.65, 7.0, 39.09], [-1.1, 3.74, 38.13], [0.89, 6.59, 38.13], [-1.53, 1.93, 38.13], [-4.64, 8.4, 38.13], [-4.0, 10.79, 37.17], [0.48, 3.33, 37.17], [-6.0, 6.86, 36.49], [1.45, 5.79, 36.5], [3.02, 5.38, 35.54], [1.03, 2.54, 35.54], [-5.35, 9.24, 35.54], [-0.52, 1.51, 35.54], [0.12, 3.9, 34.58], [-3.35, 10.65, 34.58], [2.1, 5.65, 33.9], [-6.35, 7.43, 33.9], [-0.8, 4.17, 32.94], [1.18, 7.01, 32.94], [-1.23, 2.35, 32.94], [-4.34, 8.83, 32.95], [-7.69, 5.53, 32.06], [0.8, 3.76, 32.07], [-5.72, 7.27, 31.33], [1.75, 6.18, 31.34], [3.37, 5.74, 30.41], [1.28, 2.98, 30.46], [-5.05, 9.61, 30.4], [-0.25, 1.9, 30.47], [0.39, 4.35, 29.5], [-6.96, 5.23, 29.55], [2.36, 5.91, 28.81], [-6.23, 7.87, 28.82], [-0.49, 4.47, 27.82], [1.62, 7.24, 27.79], [-0.86, 2.67, 28.05], [-4.05, 9.19, 27.7], [-7.5, 6.02, 27.27], [1.01, 4.3, 26.75], [-2.9, 8.16, 44.71], [-2.36, 3.46, 44.71], [-5.42, 6.17, 43.24], [-3.35, 8.96, 43.24], [-5.76, 4.31, 43.13], [-1.01, 5.15, 43.15], [-0.33, 7.5, 42.4], [-3.8, 5.74, 42.4], [-2.4, 3.58, 41.64], [-2.82, 8.13, 41.64], [-1.22, 7.79, 40.71], [-3.25, 4.97, 40.72], [-1.67, 5.97, 40.69], [-4.8, 3.93, 40.69], [-4.16, 6.32, 39.78], [0.35, 7.37, 39.78], [-2.17, 8.07, 39.09], [-2.67, 4.16, 39.09], [-5.07, 6.59, 38.13], [-3.09, 9.43, 38.13], [-5.5, 4.77, 38.13], [-0.67, 5.56, 38.13], [-0.02, 7.95, 37.17], [-3.49, 6.17, 37.17], [-2.02, 4.02, 36.49], [-2.53, 8.63, 36.5], [-0.95, 8.22, 35.54], [-2.94, 5.38, 35.54], [-1.38, 6.4, 35.54], [-4.49, 4.35, 35.54], [-3.85, 6.74, 34.58], [0.63, 7.81, 34.58], [-1.88, 8.49, 33.9], [-2.38, 4.58, 33.9], [-4.77, 7.01, 32.94], [-2.79, 9.85, 32.94], [-5.21, 5.19, 32.94], [-0.37, 5.99, 32.95], [-3.67, 2.66, 31.9], [-3.23, 6.61, 31.92], [-1.73, 4.48, 31.31], [-2.21, 9.04, 31.32], [-0.67, 8.63, 30.3], [-2.67, 5.83, 30.29], [-1.1, 6.82, 30.3], [-4.2, 4.76, 30.32], [-3.59, 7.17, 29.26], [-3.11, 2.53, 29.2], [-1.56, 8.91, 28.66], [-2.09, 5.0, 28.69], [-4.8, 7.51, 27.77], [-6.44, 4.61, 27.76], [-4.77, 5.63, 27.79], [-0.1, 6.34, 27.66], [-1.69, 4.33, 26.22], [-2.1, 7.17, 25.93]], "largest_force_eV_per_A": 0.086}, "notes_on_the_results": {"warnings": ["BaTiO₃'s bare levels, and so the dipole, are those of its partly filled plane, and may be far from a real surface's. So may the line-up, where the crystals hardly bond.", "The joined cell has rearranged, moving an atom of O in BaTiO₃ by 2.7 Å and an atom of F in GaF₃ by 2.2 Å, and another search could end elsewhere.", "The crystals have begun to react or mix, and the values include that. These atoms have lost at least half of their shortest bonds to their own crystal, and are bonded to the other: 1 F of GaF₃ (from Ga to Ti).", "The calculated cell of GaF₃ differs in shape from its measured one by over 5%, so the fit and the strains may not be the real crystal's."]}, "run_times": ["structure search with the learned potential PET-MAD and D3 (217 atoms): 1,157 s on 16 vCPUs (AMD EPYC).", "r²SCAN+rVV10 potentials and edges of a bulk crystal in our DFT code, 2 runs (5 to 8 atoms): 7 to 17 s each on 16 vCPUs (AMD EPYC, Intel Xeon).", "HSE06 band edges of a bulk crystal in our DFT code, 2 runs (5 to 8 atoms): 15 to 19 s each on 16 vCPUs (Intel Xeon).", "r²SCAN+rVV10 relaxation of a slab in our DFT code, 4 runs (105 to 217 atoms): 59 to 1,327 s each on 16 vCPUs (AMD EPYC).", "r²SCAN+rVV10 single point of a slab in our DFT code, 3 runs (105 to 217 atoms): 46 to 282 s each on 16 vCPUs (AMD EPYC, Intel Xeon)."]}